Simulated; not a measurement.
{"formula": "MnTi2Te6", "space_group": "C2/m", "property": "orbital make-up of the electronic states", "method": {"name": "r²SCAN+rVV10, with Löwdin's projections of the states", "program": "our DFT code", "known_error": "In our tests on 61 crystals, our DFT code and VASP agreed within 0.05 eV on a centre and 1 point on a share nine times in ten, but another choice of orbitals often changes a share by 10 to 60% of itself, and typically moves a centre by 0.1 eV, or by 0.3 for an early metal's d and 0.7 for a metal's p."}, "notes": ["Our DFT code projects the states on free atoms' orbitals, made orthogonal by Löwdin's method, and our own script averages over energy, so counts and shares are approximate.", "A shell's centre is the mean energy of the middle 80% of its filled states, over all its element's atoms, and its marks are the means around their 10% and 90% points. Its count includes its share of the bonds, so a formally empty shell has one too.", "Energies are from the Fermi level, and states are counted down to −12 eV, or −17 for Ti 3d, Te 5s and Te 5p. A shell may have gaps between its marks, so its centre is a mean and needn't be a level. Weight in a distant band can pull a mark far out, and the centre too.", "Densities of states are of both spins, and are converged to about 5%, except beside narrow peaks and in dips. Those at the Fermi level are averaged over about 0.1 eV, so beside a steep edge they take in its tail.", "The rest of the states lies in shells that aren't named, such as most elements' outer s, or in no orbital, as between the atoms. Most metals' empty p shells aren't projected on, so their neighbours' counts and shares take in part of that weight.", "These states are calculated without spin–orbit coupling, which would split Te 5p.", "The remaining notes are on the crystal's structure and ground state.", "r²SCAN+rVV10 can give a metal moments that are too large, or that the real one lacks, and can choose the wrong order."], "values": {"filled_shells": {"Mn 3d": {"electrons_per_atom": 5.5, "centre_eV": -3.38, "lower_mark_eV": -4.5, "upper_mark_eV": -1.7}, "Ti 3d": {"electrons_per_atom": 2.8, "centre_eV": -2.31, "lower_mark_eV": -5.8, "upper_mark_eV": -0.7}, "Te 5s": {"electrons_per_atom": 1.9, "centre_eV": -11.19, "lower_mark_eV": -12.1, "upper_mark_eV": -8.4}, "Te 5p": {"electrons_per_atom": 4.4, "centre_eV": -2.79, "lower_mark_eV": -4.7, "upper_mark_eV": -1.0}}, "states_at_the_fermi_level_per_eV_per_atom": 0.34, "mean_states_per_eV_per_atom_in_ranges_from_the_fermi_level": {"−1.5 to 0 eV": 0.53, "−0.3 to 0 eV": 0.37, "0 to 0.3 eV": 0.44, "0 to 1.5 eV": 0.88}, "shares_at_the_fermi_level_percent": {"Te 5p": 50, "Ti 3d": 38, "Mn 3d": 8, "Te 5s": 1, "the rest": 3}, "states_at_the_fermi_level_per_eV_per_atom_of_its_element": {"Mn 3d": 0.24, "Ti 3d": 0.58, "Te 5s": 0.006, "Te 5p": 0.26}}, "structure": {"cell": {"a": 14.449, "b": 3.832, "c": 9.23, "beta": 107.03}, "sites": [["Mn", "2a", 0, 0, 0], ["Ti", "4i", 0.329, 0, 0.6628], ["Te", "4i", 0.0279, 0, 0.3038], ["Te", "4i", 0.3119, 0, 0.3571], ["Te", "4i", 0.3607, 0, 0.9711]], "relaxed_in": "r²SCAN+rVV10", "starting_structure": "a calculated one from the Alexandria database"}, "ground_state": {"method": "r²SCAN+rVV10", "program": "our DFT code", "energy_above_hull_meV_per_atom": 18, "magnetic_order": "ferromagnetic"}, "notes_on_the_results": {"notes": ["Within 1.5 eV of the Fermi level the density of states, per eV and atom and averaged over about 0.1 eV, is highest (1.41) at +1.35 eV. Within 1.5 eV of the Fermi level it is lowest (0.28) at −0.40 eV."]}, "run_times": {"this_property": ["Our DFT code, r²SCAN+rVV10 single point with density of states (9 atoms, 400 k-points, 2,592-point k-mesh for the density of states, spin-polarised): 4.9 min on 16 vCPUs (Intel Xeon)."]}}